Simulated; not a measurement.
{"material": "amorphous GaScO₃ on 4H-SiC", "family": "amorphous insulators on GaN and silicon carbide", "design": {"channel": "4H-SiC", "host": "Ga", "guest": "Sc", "share": 0.5, "nitrogen": 0}, "what": "one cell of amorphous GaScO₃", "formula": "Ga23Sc23O69", "method": "Quenched from the melt with the learned potential PET-MAD, which also gave the vibrations, and relaxed with its cell in r²SCAN (our DFT code). The gap with vibrations is from one snapshot, so its difference from the gap at rest is noisy. A gap is at Γ. It passes over one filled level for every 20 anions, and up to as many empty ones that are spread over fewer than ten atoms. The optical permittivity is from r²SCAN in VASP.", "check_against_measurements": {"summary": "Barriers for holes were compared with 18 photoemission values from three groups, mostly of simple oxides on GaN. A change of insulator within one group's values was 0.63 eV off, against 1.03 eV for predicting no change, but among the metal oxides alone it was hardly better than predicting no change. Barriers for electrons failed the same check (1.6 eV off, no better than no change), and oxynitrides, the interface's own dipole and the other properties are unchecked.", "properties": {"barrier for holes": {"bar": "missed, with an error in a change of 0.63 eV, where 0.5 was allowed and predicting no change gives 1.03", "least_change_taken_as_resolved": "0.65 eV"}}, "failed": {"barrier for electrons": "an error in a change of 1.63 eV, against a bar of 0.50 and 1.60 for predicting no change"}}, "known_limit": "Against 12 measured cases on GaN and SiC, ten of this method's conduction edges were within about 0.8 eV, as often high as low. MgO's was about 3 eV too low, and that of an oxide of Al and Ti 1.5 eV too high. So a change in the barrier for electrons between insulators was no better than predicting none.", "caveats": ["By our own rule, a cell is partly crystallised if its cations' strongest Bragg peak is over half a perfect crystal's. Glassy ones have 0.15 to 0.4 of it, and some lie between.", "The hybrid's gaps of these glasses can miss those of real films by about 2 eV either way. Silica's is 9.9 eV against a measured 8.9 (Afanas'ev and Stesmans, 2000), and MgO's barriers on GaN are 2.3 eV for holes and 0.1 for electrons, against a measured 1.2 and 2.8 (Supardan and colleagues, 2019)."], "quench_ps": 14.1, "partly_crystallised": false, "density_g_cm3": 4.203, "optical_permittivity_zz": 3.67, "gap_ev": {"r2scan": 3.694, "hse06": 4.792, "dielectric_dependent_pbe0": 5.752, "dielectric_dependent_pbe0_with_vibrations": 5.282}, "cations": {"Ga": {"anions_around": 4.174, "median_bond_angstrom": 1.858}, "Sc": {"anions_around": 5.826, "median_bond_angstrom": 2.121}}, "largest_force_left_ev_angstrom": 0.046, "structure_from_learned_potential": {"lattice_angstrom": [[11.399, 0.0, 0.0], [0.0, 11.399, 0.0], [0.0, 0.0, 11.399]], "sites_fractional": [["O", 0.4871, 0.6244, 0.814], ["O", 0.9954, 0.434, 0.3319], ["O", 0.4773, 0.8923, 0.903], ["O", 0.9139, 0.6786, 0.2102], ["Ga", 0.5596, 0.7663, 0.8465], ["O", 0.2786, 0.4359, 0.2754], ["O", 0.757, 0.9857, 0.5964], ["Ga", 0.0693, 0.2887, 0.846], ["Sc", 0.2678, 0.3241, 0.6427], ["Ga", 0.1293, 0.3982, 0.2435], ["O", 0.8871, 0.0823, 0.2708], ["Ga", 0.8294, 0.4855, 0.8857], ["Sc", 0.8601, 0.052, 0.4478], ["O", 0.9856, 0.0074, 0.5929], ["Ga", 0.4971, 0.7473, 0.5878], ["O", 0.2811, 0.4747, 0.5219], ["Ga", 0.9964, 0.4803, 0.6545], ["Sc", 0.709, 0.0463, 0.1895], ["Ga", 0.7597, 0.0935, 0.7241], ["Ga", 0.7666, 0.3255, 0.5651], ["O", 0.1129, 0.5941, 0.6505], ["O", 0.0454, 0.0371, 0.0923], ["O", 0.7858, 0.8783, 0.1788], ["O", 0.9107, 0.8751, 0.3965], ["Sc", 0.2208, 0.6382, 0.5062], ["Sc", 0.9357, 0.029, 0.9537], ["O", 0.09, 0.5217, 0.1423], ["O", 0.7834, 0.2318, 0.4263], ["O", 0.4111, 0.3717, 0.727], ["O", 0.6295, 0.1264, 0.8083], ["O", 0.5168, 0.067, 0.5797], ["Ga", 0.0435, 0.6805, 0.773], ["O", 0.1153, 0.8284, 0.7836], ["Sc", 0.6273, 0.5663, 0.3987], ["Sc", 0.6427, 0.3125, 0.3365], ["O", 0.9468, 0.8474, 0.9907], ["Sc", 0.4841, 0.0107, 0.7655], ["Sc", 0.2749, 0.8745, 0.2788], ["O", 0.7654, 0.4683, 0.3042], ["O", 0.228, 0.2655, 0.826], ["O", 0.8824, 0.4456, 0.5491], ["O", 0.7777, 0.6593, 0.4422], ["O", 0.9068, 0.3236, 0.1477], ["O", 0.6515, 0.7459, 0.9837], ["Ga", 0.2333, 0.8429, 0.6717], ["Sc", 0.2238, 0.0792, 0.8154], ["O", 0.3352, 0.7344, 0.6075], ["O", 0.8001, 0.0948, 0.034], ["O", 0.1428, 0.8443, 0.5304], ["O", 0.0658, 0.3371, 0.6817], ["Sc", 0.8202, 0.744, 0.0606], ["Sc", 0.1501, 0.0271, 0.4851], ["Sc", 0.5328, 0.7333, 0.1221], ["Sc", 0.1239, 0.8247, 0.9826], ["O", 0.1255, 0.8123, 0.165], ["Sc", 0.7368, 0.8036, 0.3436], ["O", 0.3921, 0.1173, 0.8842], ["O", 0.1804, 0.1432, 0.6305], ["O", 0.1119, 0.2417, 0.241], ["O", 0.6857, 0.5252, 0.8207], ["Ga", 0.9921, 0.7815, 0.5008], ["Ga", 0.0163, 0.1783, 0.6237], ["O", 0.3866, 0.8293, 0.1455], ["Ga", 0.6168, 0.9636, 0.5109], ["O", 0.6649, 0.3344, 0.6923], ["O", 0.5033, 0.5674, 0.0732], ["O", 0.1194, 0.6523, 0.9233], ["O", 0.5429, 0.0305, 0.1243], ["O", 0.7905, 0.3228, 0.9184], ["O", 0.6971, 0.9893, 0.3696], ["O", 0.4125, 0.2743, 0.0999], ["O", 0.8267, 0.5652, 0.0244], ["O", 0.8554, 0.2079, 0.6592], ["Ga", 0.1433, 0.5064, 0.9852], ["Ga", 0.8959, 0.9084, 0.6826], ["Ga", 0.4171, 0.1192, 0.4616], ["Sc", 0.8877, 0.4971, 0.1723], ["O", 0.3112, 0.0604, 0.1761], ["O", 0.6234, 0.6946, 0.2602], ["Ga", 0.6503, 0.2855, 0.8417], ["Sc", 0.937, 0.2523, 0.3128], ["O", 0.3183, 0.9711, 0.7098], ["Ga", 0.1561, 0.0987, 0.1906], ["O", 0.2427, 0.7101, 0.343], ["Ga", 0.3694, 0.4006, 0.4079], ["O", 0.9294, 0.557, 0.7808], ["O", 0.2893, 0.4421, 0.0005], ["O", 0.5071, 0.1808, 0.3391], ["Ga", 0.4562, 0.15, 0.1889], ["Sc", 0.3899, 0.9725, 0.0269], ["O", 0.5428, 0.3688, 0.9271], ["Ga", 0.8868, 0.5407, 0.4153], ["O", 0.2266, 0.96, 0.9511], ["O", 0.6381, 0.4079, 0.4937], ["Sc", 0.5532, 0.4738, 0.6779], ["O", 0.5327, 0.5963, 0.5513], ["O", 0.5661, 0.8427, 0.7017], ["O", 0.0351, 0.1323, 0.8411], ["O", 0.0254, 0.4073, 0.935], ["Sc", 0.4019, 0.4395, 0.1449], ["O", 0.1202, 0.9871, 0.3112], ["O", 0.9269, 0.7587, 0.6493], ["O", 0.8383, 0.9788, 0.8105], ["Ga", 0.7924, 0.2523, 0.066], ["Sc", 0.9698, 0.9274, 0.2168], ["Ga", 0.5634, 0.5344, 0.9273], ["O", 0.573, 0.8189, 0.4619], ["O", 0.3181, 0.9987, 0.4233], ["O", 0.0141, 0.1699, 0.4565], ["Sc", 0.09, 0.667, 0.2522], ["O", 0.5, 0.4396, 0.3146], ["O", 0.0303, 0.641, 0.4291], ["O", 0.3458, 0.2615, 0.4912], ["O", 0.6786, 0.2347, 0.1808], ["Sc", 0.3777, 0.3011, 0.912]]}, "structure_after_r2scan": {"lattice_angstrom": [[11.372, -0.176, 0.02], [-0.176, 11.392, 0.154], [0.02, 0.154, 11.414]], "sites_fractional": [["O", 0.4794, 0.6341, 0.8184], ["O", 0.9977, 0.4386, 0.3286], ["O", 0.4759, 0.8951, 0.9045], ["O", 0.915, 0.6748, 0.2098], ["Ga", 0.5587, 0.7727, 0.8502], ["O", 0.2812, 0.4397, 0.2722], ["O", 0.756, 0.9834, 0.6], ["Ga", 0.0716, 0.2876, 0.8437], ["Sc", 0.2681, 0.3232, 0.6399], ["Ga", 0.1305, 0.4023, 0.2401], ["O", 0.8868, 0.0842, 0.2725], ["Ga", 0.8185, 0.4918, 0.8828], ["Sc", 0.8598, 0.0509, 0.45], ["O", 0.9856, 0.0058, 0.5952], ["Ga", 0.4969, 0.7398, 0.5948], ["O", 0.2775, 0.4737, 0.5181], ["Ga", 0.9962, 0.4783, 0.6533], ["Sc", 0.7103, 0.0459, 0.1914], ["Ga", 0.7611, 0.0886, 0.7273], ["Ga", 0.7684, 0.322, 0.5645], ["O", 0.1125, 0.5959, 0.6512], ["O", 0.0442, 0.0439, 0.0936], ["O", 0.7871, 0.879, 0.1839], ["O", 0.9076, 0.8753, 0.4003], ["Sc", 0.2203, 0.6389, 0.5073], ["Sc", 0.9361, 0.0282, 0.9547], ["O", 0.0949, 0.5267, 0.1381], ["O", 0.7846, 0.2326, 0.4262], ["O", 0.4139, 0.3695, 0.7237], ["O", 0.6317, 0.1232, 0.8103], ["O", 0.5195, 0.0679, 0.5793], ["Ga", 0.0432, 0.6785, 0.7727], ["O", 0.1145, 0.8288, 0.7828], ["Sc", 0.6241, 0.5636, 0.3968], ["Sc", 0.6454, 0.3122, 0.3349], ["O", 0.9478, 0.8476, 0.9945], ["Sc", 0.4825, 0.0118, 0.7638], ["Sc", 0.2728, 0.8778, 0.2767], ["O", 0.7659, 0.469, 0.3019], ["O", 0.2292, 0.2635, 0.8239], ["O", 0.8833, 0.4453, 0.5467], ["O", 0.7751, 0.6564, 0.4405], ["O", 0.9108, 0.326, 0.1482], ["O", 0.652, 0.7546, 0.9864], ["Ga", 0.2336, 0.8415, 0.6702], ["Sc", 0.2227, 0.0773, 0.8127], ["O", 0.3338, 0.7343, 0.6087], ["O", 0.8024, 0.0967, 0.0338], ["O", 0.1418, 0.8446, 0.5306], ["O", 0.067, 0.3369, 0.6794], ["Sc", 0.8172, 0.7455, 0.0653], ["Sc", 0.15, 0.0279, 0.4851], ["Sc", 0.529, 0.7343, 0.1212], ["Sc", 0.1232, 0.8202, 0.9834], ["O", 0.1245, 0.8161, 0.1677], ["Sc", 0.731, 0.8053, 0.3493], ["O", 0.3921, 0.1174, 0.8809], ["O", 0.1811, 0.1446, 0.6288], ["O", 0.1154, 0.2449, 0.242], ["O", 0.6795, 0.5337, 0.8144], ["Ga", 0.9894, 0.7803, 0.5034], ["Ga", 0.0172, 0.176, 0.6245], ["O", 0.3837, 0.8294, 0.1444], ["Ga", 0.6149, 0.9604, 0.5162], ["O", 0.6737, 0.3348, 0.6959], ["O", 0.5067, 0.5667, 0.0706], ["O", 0.1204, 0.6506, 0.9215], ["O", 0.5426, 0.031, 0.1258], ["O", 0.7883, 0.3281, 0.9205], ["O", 0.6959, 0.99, 0.3728], ["O", 0.4136, 0.2709, 0.0986], ["O", 0.8255, 0.5687, 0.0208], ["O", 0.8567, 0.2046, 0.6579], ["Ga", 0.1488, 0.5045, 0.9829], ["Ga", 0.8933, 0.9047, 0.6855], ["Ga", 0.4187, 0.1212, 0.4634], ["Sc", 0.8889, 0.498, 0.1678], ["O", 0.3097, 0.0585, 0.1753], ["O", 0.6185, 0.6967, 0.2612], ["Ga", 0.6506, 0.2809, 0.8443], ["Sc", 0.9395, 0.253, 0.314], ["O", 0.3169, 0.9721, 0.7085], ["Ga", 0.157, 0.1035, 0.1907], ["O", 0.2416, 0.7125, 0.3444], ["Ga", 0.368, 0.4035, 0.4062], ["O", 0.9306, 0.5497, 0.7807], ["O", 0.2938, 0.4403, 0.9989], ["O", 0.509, 0.1795, 0.3377], ["Ga", 0.4576, 0.1475, 0.1896], ["Sc", 0.389, 0.9749, 0.0255], ["O", 0.5437, 0.368, 0.9226], ["Ga", 0.885, 0.5419, 0.4109], ["O", 0.2237, 0.96, 0.952], ["O", 0.638, 0.4036, 0.4948], ["Sc", 0.5592, 0.4646, 0.6705], ["O", 0.5297, 0.592, 0.5494], ["O", 0.563, 0.8459, 0.7013], ["O", 0.0337, 0.1302, 0.8354], ["O", 0.0345, 0.3998, 0.9378], ["Sc", 0.4053, 0.4355, 0.1431], ["O", 0.1184, 0.9904, 0.3129], ["O", 0.9238, 0.756, 0.6526], ["O", 0.8372, 0.973, 0.8134], ["Ga", 0.7979, 0.2527, 0.0663], ["Sc", 0.9691, 0.9303, 0.2201], ["Ga", 0.5554, 0.535, 0.9208], ["O", 0.5733, 0.8154, 0.4673], ["O", 0.3169, 0.0015, 0.4247], ["O", 0.015, 0.1706, 0.4569], ["Sc", 0.0903, 0.6659, 0.254], ["O", 0.5023, 0.4378, 0.313], ["O", 0.0271, 0.6433, 0.4306], ["O", 0.3504, 0.2627, 0.4915], ["O", 0.6836, 0.2336, 0.1825], ["Sc", 0.3772, 0.2991, 0.9109]]}, "run_times": ["r²SCAN and HSE06 on the channel's crystal in our DFT code (8 atoms): 8 s on 16 vCPUs (Intel Xeon).", "melt, quench and vibrations of the glass with PET-MAD, 6 runs (115 atoms): 1,742 to 2,979 s each on 4 vCPUs (AMD EPYC, Intel Xeon).", "r²SCAN relaxation of the glass in our DFT code, 6 runs (115 atoms): 110 to 466 s each on 16 vCPUs (AMD EPYC, Intel Xeon).", "levels of the glass in our DFT code, once with HSE06 and twice with dielectric-dependent PBE0, 6 runs (115 atoms): 327 to 579 s each on 16 vCPUs (AMD EPYC).", "melt and quench of the insulator on the channel with PET-MAD, 10 runs (285 atoms): 1,479 to 2,262 s each on 16 vCPUs (AMD EPYC).", "r²SCAN relaxation of the stack in our DFT code, 10 runs (381 atoms): 180 to 506 s each on 16 vCPUs (AMD EPYC, Intel Xeon)."]}